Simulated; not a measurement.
{"formula": "SrAg(SeO3)2", "space_group": "C2/c", "property": "electric field gradients and quadrupole couplings", "method": {"name": "r²SCAN", "program": "dft", "known_error": "In our tests on 74 crystals, none a known magnet or with a U, 83 quadrupole couplings lay typically 10% from the measured ones, but small ones can be far off, and in four salts with nearly degenerate d orbitals Fe's Mössbauer splittings were mostly 1.6 to 3 times too large."}, "notes": ["The gradients are for atoms at rest. Vzz is the tensor's principal value of largest size. A coupling is the size of eQVzz/h, for the isotope's tabulated quadrupole moment Q (Stone, IAEA, INDC(NDS)-0833, 2021). A site's number counts its element's sites in the structure's order.", "The gradients are those of the magnetic state, whose order, uneven filling of the orbitals or slight distortion can give a site a gradient or an asymmetry that the structure's symmetry forbids. Where it makes a site's atoms differ, the largest is given. An NQR line leaves out the hyperfine field of that order, which would split it.", "The remaining notes are on the crystal's structure and ground state.", "r²SCAN can choose the wrong magnetic order, or give one to a crystal that really has none."], "caution": "The crystal's structure or ground state is in some doubt; see the notes after the results.", "values": {"sites": {"Ag": {"Vzz_1e21_V_per_m2": 4.85, "asymmetry": 0.62}, "Sr": {"Vzz_1e21_V_per_m2": -2.39, "asymmetry": 0.09, "isotope": "87Sr", "quadrupole_coupling_size_MHz": 17.6, "highest_NQR_line_MHz": 2.93}, "Se": {"Vzz_1e21_V_per_m2": -34.5, "asymmetry": 0.13}, "O1": {"Vzz_1e21_V_per_m2": 12.8, "asymmetry": 0.62, "Vzz_axis": "towards a neighbouring Se", "isotope": "17O", "quadrupole_coupling_size_MHz": 7.93, "highest_NQR_line_MHz": 2.23}, "O2": {"Vzz_1e21_V_per_m2": 12.3, "asymmetry": 0.69, "Vzz_axis": "towards a neighbouring Se", "isotope": "17O", "quadrupole_coupling_size_MHz": 7.6, "highest_NQR_line_MHz": 2.11}, "O3": {"Vzz_1e21_V_per_m2": 14.2, "asymmetry": 0.13, "Vzz_axis": "towards a neighbouring Se", "isotope": "17O", "quadrupole_coupling_size_MHz": 8.82, "highest_NQR_line_MHz": 2.64}}}, "structure": {"cell": {"a": 7.961, "b": 5.351, "c": 15.417, "beta": 90.88}, "sites": [["Ag", "4a", 0, 0, 0], ["Sr", "4e", 0, 0.0598, 0.25], ["Se", "8f", 0.1372, 0.4977, 0.1019], ["O", "8f", 0.0367, 0.2206, 0.614], ["O", "8f", 0.0336, 0.299, 0.4087], ["O", "8f", 0.1964, 0.4362, 0.204]], "relaxed_in": "r²SCAN", "starting_structure": "a calculated one from the Open Quantum Materials Database"}, "ground_state": {"method": "r²SCAN", "program": "dft", "energy_above_hull_meV_per_atom": 58, "magnetic_order": "antiferromagnetic"}, "notes_on_the_results": {"notes": ["By Löwdin's projections, O1's p orbital along the axis of Vzz holds 1.41 electrons, and the two across it 1.77 each on average; O2's p orbital along the axis of Vzz holds 1.42 electrons, and the two across it 1.77 each on average; O3's p orbital along the axis of Vzz holds 1.38 electrons, and the two across it 1.78 each on average. These counts move charge from anions to cations, so they compare only between sites with like neighbours, and to about 0.03 electron. In our tests such counts followed large changes of a gradient, but not always those of about 10%.", "The remaining notes are on the crystal's structure and ground state.", "Without a U, the gap in r²SCAN of a compound with moments on an open d shell can be several times too narrow."]}, "run_times": {"this_property": ["r²SCAN single point with electric field gradients (40 atoms, 64 k-points, spin-polarised): 66 s on 16 vCPUs (AMD EPYC).", "r²SCAN single point (40 atoms, 64 k-points, spin-polarised): 1.7 min on 16 vCPUs (AMD EPYC).", "Together these used 44 vCPU-minutes."]}}